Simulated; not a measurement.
{"formula": "TiV2Ga", "space_group": "Ama2", "property": "magnetic ground state among collinear orders", "method": {"name": "r²SCAN", "program": "dft", "known_error": "On metals of V to Ni other than oxides and halides in our tests, it told rightly whether a magnet has a net moment or is an antiferromagnet in 82 of 96, made strong magnets' net moments 14% too large on average, and gave moments to 13 of 22 that have no magnetic order. Its competing phases and elements may have used any of our builds. Put on one zero, their energies agreed within 0.13 meV per atom in nine of ten, but about one magnetic run in fifty ended in another state."}, "notes": ["The moments are spins alone, and a site's is that within a sphere whose radius is about 0.4 of its atom's shortest bond.", "A label such as V1 counts that element's sites, in the structure's order.", "Plain r²SCAN's moments in the antiferromagnetic metals that we tested were about right where the measured ones are large, but 1 to 2 μB too high where those are about 2 μB or less. Plain r²SCAN also gives moments, small or large, to many metals that have no magnetic order."], "caution": "Some of these results are doubtful; see the notes after them.", "structure": {"cell": {"a": 4.871, "b": 6.969, "c": 6.968}, "sites": [["Ti", "4b", 0.25, 0.129, 0], ["V", "4a", 0, 0, 0.3784], ["V", "4b", 0.25, 0.3786, 0.2544], ["Ga", "4b", 0.25, 0.2476, 0.6262]], "relaxed_in": "r²SCAN", "starting_structure": "a calculated one from the Open Quantum Materials Database"}, "values": {"magnetic_order": "antiferromagnetic", "kind_of_order_is_decided_in_this_method": true, "net_moment_μB_per_formula_unit": 0.0, "site_moments_μB": {"Ti": [0.14, -0.14], "V1": [1.43, -1.43], "V2": [1.37, -1.37]}, "list_of_orders": [{"order": "the ground state's order (spins opposed in all of the V1–V1 pairs at 2.44 Å, half of the V1–V2 pairs at 2.98 Å, all of the V2–V2 pairs at 2.99 Å and none at 4.57 Å)", "energy_meV_per_magnetic_atom": -42}, {"order": "spins opposed in all of the V1–V1 pairs at 2.44 Å, half of the V1–V2 pairs at 2.98 Å, none of the V2–V2 pairs at 2.99 Å and none at 4.57 Å", "energy_meV_per_magnetic_atom": -20}, {"order": "spins opposed in all of the V1–V1 pairs at 2.44 Å, half of the V1–V2 pairs at 2.98 Å, all of the V2–V2 pairs at 2.99 Å and all at 4.57 Å", "energy_meV_per_magnetic_atom": -9.9}, {"order": "parallel spins (0.9 μB on V)", "energy_meV_per_magnetic_atom": 0}]}, "ground_state": {"method": "r²SCAN", "program": "dft", "energy_above_hull_meV_per_atom": 44}, "notes_on_the_results": {"notes": ["By their coarse meshes of k-points, the list's energies can be several meV off.", "Spins are opposed in all of the V1–V1 pairs at 2.44 Å and in all of the V2–V2 pairs at 2.97 Å.", "This is the lowest state found from 13 collinear starts. The list's distances and energies, per V, are from rougher runs with fewer k-points, on the structure relaxed from parallel spins. With the two compared states relaxed and with the full k-points, this state lies 57 meV per V below parallel spins. The list leaves out further states, from +3.2 up.", "In its magnetic order, a distortion strains the crystal by up to 1.6% and shifts atoms by up to 0.05 Å, which is averaged out in the structure that is given."]}}